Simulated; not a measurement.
{"property": "XPS core-level shifts at a defect", "host": "zinc-blende InP", "formula": "InP", "space_group": "F-43m", "defect": "a vacancy of P", "symbol": "v_P(-1)", "charge": -1, "series": ["Core-level shifts of the host's atoms around native defects in zinc-blende InP"], "method": "Every value is calculated by DFT, and not measured, in the plane-wave PAW program VASP 6.6.1. The cell has 216 sites, on a lattice from r²SCAN in our DFT code, with one mean-value k-point, a cutoff of 320 eV and the PAW files In and P_GW. The In that gets a hole has In_d instead, whose d shell is in the valence, both with the hole and without, but not in the relaxation or the table of atoms. The start is the lowest state of this charge in an earlier search of many sites, shapes and spins, in r²SCAN and HSE06. Its relaxation is in the meta-GGA r²SCAN, as a closed shell. That state's bonds, charges and core levels are used to choose at most three atoms, within 5.5 Å of the defect. On that structure, r²SCAN, the screened hybrid HSE06 and the GGA PBEsol give each one's binding energy as the difference of two total energies (ΔSCF), without and with a whole core hole. Its electron leaves the cell, the valence electrons relax, and the atoms and the other core electrons are held. The hole has no spin, and there is no spin–orbit coupling. Such an energy holds a constant of the PAW file, so only its shift is given, from a reference in the same supercell. Our own code aligns each cell with the perfect one by its far atoms' core levels, and takes out the potential of a charged defect's images, as Kumagai and Oba's point charges (Phys. Rev. B 89, 195205) in the crystal's calculated static permittivity. Bader charges are from critic2, with the smooth valence density summed in the whole density's basins, so they can differ from all-electron ones. The warm-ups start from neutral atoms' density, which in a charged cell draws a harmless warning from VASP's mixer (BRMIX).", "definitions": "A positive shift is to a higher binding energy. It's that between two peaks of one sample, with one Fermi level, in the limit of few defects. A defect that moves the Fermi level also moves all the peaks together, which isn't counted. A charged defect's own potential is counted, with no screening by free carriers or by a nearby defect of the other sign. The initial-state part is from the Kohn–Sham core level in the ground state, and the screening part is the rest, which is negative where the electrons screen the hole better than at the reference. The final state is the one that an SCF with a closed shell reached, and there are no satellites, widths or intensities. Few atoms lie beside a dilute defect, so a shift doesn't show that its peak could be seen. A small v is a vacancy.", "lab_check": "This method missed its lab check, whose mark was a mean miss of 25%. On 36 shifts of a host's atom with one or two known bonds changed, r²SCAN's mean miss was 0.63 eV, or 56% of the measured shifts' mean size (59% in HSE06 and 52% in PBEsol). Of the 34 that were measured at 0.3 eV or more, it gave 33 the right sign and 1 almost no shift, but it gave the smaller shift of Si–H in silicon the wrong sign. All are lines of O, C, Si, Ge or As, so no metal's line was checked, and none was measured at a lone defect in a bulk crystal. They are of the same bond at a surface, at an interface or in a film, where its strain, screening and charge differ. Our shift was too large in 13 of the 14 where our defect was charged (mostly O–H), and too small in 15 of the 22 where it was neutral. On 6 shifts between two forms of a guest, mostly in heavily doped or implanted samples, r²SCAN's mean miss was 2.55 eV (89%), with every sign right. Most of that miss is from two shifts in SiO₂ between forms of opposite charge, which it made about 2.5 times too large.", "known_error": "In our tests in r²SCAN, a cell about twice as large moved 35 shifts at 16 charged defects by a mean 0.02 eV (1.5% of their mean size) and at most 0.08, and 12 shifts at 6 neutral ones by a mean 0.04 eV (6%) and at most 0.15, at a deep defect in silicon. A cutoff of 600 eV with harder PAW files for the light elements moved 20 shifts by a mean 0.01 eV (0.7%). Like atoms' core levels in the perfect cells differ by up to 0.04 eV, and mostly by under 0.01, so a shift of under 0.1 eV means little. Searching 61 defects again, with three times the random moves, found a lower state at 7 of their 183 stable charges (4%).", "notes": ["Any electrons in the empty site are counted in its neighbours' Bader charges, and can be shared out unevenly among like atoms, so only their sum is reliable.", "With one k-point, atoms that should be alike beside a deep defect in silicon can differ in their places and shifts, and the most shifted of them is the one given. This host's narrow gap probably gives it the same error.", "In our tests on a few gas molecules, the frozen core of this PAW file for P made P 2p shifts about 8% larger than all-electron ΔSCF's in PySCF."], "lines": [{"line": "In 3d", "atom": "In4", "which": "the In whose bonds the defect changes most, or one of several such, which is on or near a site of its own, 2.2 Å from the nearest part of the defect", "neighbours_in_r²SCAN": "3 P at 2.59 to 2.74 Å and 1 In at 3.04 Å", "Bader_charge_in_r²SCAN_e": 0.58, "against": "the line of In in the perfect crystal", "shift_eV": {"r²SCAN": -0.46, "HSE06": -0.44, "PBEsol": -0.46}, "agreement_between_methods": "The three methods agree on the sign. They span 0.02 eV, or 4% of their mean size.", "parts_in_r²SCAN_eV": {"initial_state": -0.27, "screening": -0.19}, "alignment_and_images_included_in_r²SCAN_eV": -0.21, "reference_sites_in_r²SCAN": [{"neighbours": "4 P at 2.56 Å", "Bader_charge_e": 0.82}]}, {"line": "P 2p", "atom": "P13", "which": "of the P at and around the defect, the one with the largest initial-state shift, which is on or near a site of its own, 4.2 Å from the nearest part of the defect", "neighbours_in_r²SCAN": "4 In at 2.55 to 2.59 Å", "Bader_charge_in_r²SCAN_e": -0.83, "against": "the line of P in the perfect crystal", "shift_eV": {"r²SCAN": -0.41, "HSE06": -0.41, "PBEsol": -0.39}, "agreement_between_methods": "The three methods agree on the sign. They span 0.02 eV, or 5% of their mean size.", "parts_in_r²SCAN_eV": {"initial_state": -0.35, "screening": -0.06}, "alignment_and_images_included_in_r²SCAN_eV": -0.21, "reference_sites_in_r²SCAN": [{"neighbours": "4 In at 2.56 Å", "Bader_charge_e": -0.82}]}, {"line": "In 3d", "atom": "In17", "which": "of the In at and around the defect, the one with the largest initial-state shift, which is on or near a site of its own, 5.0 Å from the nearest part of the defect", "neighbours_in_r²SCAN": "4 P at 2.55 to 2.58 Å", "Bader_charge_in_r²SCAN_e": 0.81, "against": "the line of In in the perfect crystal", "shift_eV": {"r²SCAN": -0.31, "HSE06": -0.31, "PBEsol": -0.29}, "agreement_between_methods": "The three methods agree on the sign. They span 0.02 eV, or 7% of their mean size.", "parts_in_r²SCAN_eV": {"initial_state": -0.29, "screening": -0.02}, "alignment_and_images_included_in_r²SCAN_eV": -0.2, "reference_sites_in_r²SCAN": [{"neighbours": "4 P at 2.56 Å", "Bader_charge_e": 0.82}]}], "structure_in_r²SCAN": {"shape": "A 4-fold site of P is empty. Of the host's other atoms, these have drawn together: In–In from 4.18 to 3.04 Å and In–In from 4.18 to 3.04 Å.", "largest_force_eV_per_Å": 0.02, "triplet_above_the_closed_shell_at_this_structure_and_k_point_eV": 1.01, "primitive_cell_Å": ["2.9534 -2.9534 0.0000", "-2.9534 0.0000 -2.9533", "2.9534 2.9534 0.0000"], "supercell_matrix": [[-3, -6, -3], [-3, 0, 3], [-3, 0, -3]], "nearest_image_Å": 17.7}, "run_times": ["r²SCAN relaxation in VASP, with core levels and a triplet's single point (215 atoms): 877 s on 16 vCPUs (Intel Xeon).", "r²SCAN relaxation of the perfect cell in VASP, with core levels (216 atoms): 286 s on 16 vCPUs (Intel Xeon).", "r²SCAN single point in VASP, and its Bader charges in critic2, 2 runs (215 to 216 atoms): 446 to 482 s each on 16 vCPUs (AMD EPYC).", "r²SCAN single points without a core hole and with each, in VASP, from a semilocal warm-up, 5 runs (215 to 216 atoms): 609 to 1,215 s each on 16 vCPUs (AMD EPYC, Intel Xeon).", "HSE06 single point without a core hole, in VASP, from a semilocal warm-up, 5 runs (215 to 216 atoms): 1,484 to 2,700 s each on 16 vCPUs (AMD EPYC).", "HSE06 single point with a core hole, in VASP, from a semilocal warm-up, 5 runs (215 to 216 atoms): 1,911 to 2,738 s each on 16 vCPUs (AMD EPYC).", "PBEsol single points without a core hole and with each, in VASP, from a semilocal warm-up, 5 runs (215 to 216 atoms): 291 to 939 s each on 16 vCPUs (AMD EPYC, Intel Xeon).", "PBEsol single point without a core hole, in VASP, from a semilocal warm-up (216 atoms): 126 s on 16 vCPUs (Intel Xeon)."]}